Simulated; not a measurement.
{"formula": "Sc4NiPt2Zn", "space_group": "R-3m", "property": "electric field gradients and quadrupole couplings", "method": {"name": "r²SCAN", "program": "our DFT code", "known_error": "These runs use's own PAW data, which differ from the ground state's."}, "notes": ["The gradients are for atoms at rest. Vzz is the tensor's principal value of largest size. A coupling is the size of eQVzz/h, for the isotope's tabulated quadrupole moment Q (Stone, IAEA, INDC(NDS)-0833, 2021). A site's number counts its element's sites in the structure's order.", "Spin–orbit coupling is left out, which can move the gradients at and beside Pt. In our tests it moved some heavy elements' by next to nothing, and Bi's in Bi₂Se₃ by over half.", "We haven't compared a gradient at Pt with measurement, so the known error doesn't cover it."], "caution": "Some of these results are doubtful; see the notes after them.", "values": {"sites": {"Sc1": {"Vzz_1e21_V_per_m2": -0.23, "asymmetry": 0.0, "isotope": "45Sc", "quadrupole_coupling_size_MHz": 1.23, "highest_NQR_line_MHz": 0.265}, "Sc2": {"Vzz_1e21_V_per_m2": 0.38, "asymmetry": 0.0, "isotope": "45Sc", "quadrupole_coupling_size_MHz": 2.01, "highest_NQR_line_MHz": 0.43}, "Ni": {"Vzz_1e21_V_per_m2": 0.33, "asymmetry": 0.0, "isotope": "61Ni", "quadrupole_coupling_size_MHz": 1.27, "highest_NQR_line_MHz": 0.637}, "Pt": {"Vzz_1e21_V_per_m2": 0.57, "asymmetry": 0.0, "Vzz_axis": "along c (towards a neighbouring Sc)"}, "Zn": {"Vzz_1e21_V_per_m2": -0.48, "asymmetry": 0.0, "isotope": "67Zn", "quadrupole_coupling_size_MHz": 1.43, "highest_NQR_line_MHz": 0.429}}}, "structure": {"cell": {"a": 4.611, "c": 22.598}, "sites": [["Sc", "6c", 0, 0, 0.1216], ["Sc", "6c", 0, 0, 0.372], ["Ni", "3a", 0, 0, 0], ["Pt", "6c", 0, 0, 0.249], ["Zn", "3b", 0, 0, 0.5]], "relaxed_in": "r²SCAN", "starting_structure": "a calculated one from the Alexandria database"}, "ground_state": {"method": "r²SCAN", "program": "our DFT code", "energy_above_hull_meV_per_atom": 11, "magnetic_order": "none"}, "notes_on_the_results": {"notes": ["At Pt, a coarser mesh of k-points changes the gradient by 18%.", "By Löwdin's projections in our DFT code, Pt's d orbitals hold 9.01 electrons, and dxy + dx²−y² − (dxz + dyz)/2 − dz² is 0.00, with z along the axis of Vzz. These counts move charge from anions to cations, so they compare only between sites with like neighbours, and to about 0.03 electron. A positive imbalance makes Vzz more positive, but uneven p orbitals, which aren't counted, often outweigh it.", "The gradient at Pt is what is left of large parts that cancel.", "The gradient at Ni is less sure than the known error says. In our repeats of gradients over 0.3 × 10²¹ V/m² that passed our other checks, our DFT code's and VASP's sizes differed by over a quarter at 17 of 48 sites of Ni, against 4% of the sites of most other elements.", "At Sc1, Sc2, Ni and Zn, a coarser mesh of k-points may change the gradient by up to a quarter, or by 0.04 × 10²¹ V/m² where it is small."]}, "run_times": {"this_property": ["Our DFT code, r²SCAN single point with electric field gradients (8 atoms, 2,916 k-points): 81 s on 4 vCPUs (Intel Xeon).", "Our DFT code, r²SCAN single point with electric field gradients on a coarser k-mesh as a check (8 atoms, 1,372 k-points): 68 s on 4 vCPUs (Intel Xeon).", "Our DFT code, r²SCAN single point (8 atoms, 864 k-points): 22 s on 4 vCPUs (AMD EPYC).", "Together these used 11 vCPU-minutes."]}}